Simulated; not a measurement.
{"material": "amorphous SiO₂/largely crystalline HfO₂ with an oxide layer of 75% Yb and 25% Be", "family": "dipole layers between amorphous silica and largely crystalline hafnia", "design": {"dopant": "Be", "codopant": "Yb", "share": 75}, "added_cations_1e14_per_cm2": {"Be": 1.81, "Yb": 5.44}, "method": "Learned potentials made this structure. NEP89 quenched the two films, and PET-MAD relaxed them, and then, with every mass set to 25 u, melted the middle of the stack at 5000 K, held it at 3200 K for 4.5 ps, cooled it to 1400 K in 9 ps and then to 100 K, and relaxed it. r²SCAN in VASP at 420 eV (PAW, Γ point, dipole correction) then relaxed it for up to 12 steps, towards 0.12 eV/Å. Atoms tagged 0 stayed where the potentials put them, and those tagged 2 moved as one body. A threshold shift is the vacuum step of a blank, which is the same stack with a layer of HfO₂, less this stack's. The learned potential is poor for open 4f shells, so it melted Lu in place of Yb, and only the DFT relaxation tells the two apart. There Yb is trivalent, with its 4f electrons held in the core, so their levels are left out of the gap. Our DFT code has no PAW file of Eu, Gd or Yb with 4f in the core, so VASP calculated these cells. The undoped ones are our DFT code's.", "check_against_measurements": "This method missed its check: for six elements, differences between mean shifts were 0.32 V off, where 0.25 was allowed and predicting no change gives 0.44. That supports a large change's direction, and not its size. The other quantities are unchecked. No measured shift was compared for Be. No measured shift was compared for Yb.", "limits": "There is no silicon channel, gate metal or fixed charge, and the layer was put at the interface by hand. The potentials have no explicit long-range electrostatics. PET-MAD's energies favour large dipoles more than r²SCAN's do, so it probably exaggerates differences between layers. The slab's free faces can set its gap. The melt's height is fixed by an assumed volume for each oxide, which the added thickness mostly repeats.", "note": "This is one small glass. Its step scatters from glass to glass by 0.6 to 1.2 V, depending on the layer, so only the mean of many is a prediction. A state's shares are of its weight inside VASP's PAW spheres, and another division would give other shares.", "zero_of_the_shifts": "The blank only adds HfO₂ to HfO₂, which should shift nothing, yet its vacuum step lies 0.26 ± 0.05 V from that of the stack with no layer, for an unknown cause. So the zero of these shifts is unsure by about that much, and those from the blank were mostly more negative than the measured ones.", "threshold_shift_of_all_cells_V": {"mean": -0.31, "standard_error": 0.082, "cells": 125, "mean_from_the_stack_with_no_layer": -0.051}, "r2SCAN": {"vacuum_step_hafnia_less_silica_eV": 0.773, "slab_gap_eV": 3.809, "highest_filled_state_shares": {"O": 0.88, "Si": 0.0, "Hf": 0.09, "Yb": 0.02, "Be": 0.0}, "lowest_empty_state_shares": {"O": 0.58, "Si": 0.41, "Hf": 0.0, "Yb": 0.01, "Be": 0.0}, "threshold_shift_V": -1.227, "largest_force_left_eV_per_angstrom": 0.295, "dopants": {"Be": {"effective_coordination_number": 2.92, "oxygen_bond_angstrom": 1.544, "share_of_its_oxygens_on_Si": 0.5, "share_of_its_oxygens_on_Hf": 0.5}, "Yb": {"effective_coordination_number": 4.95, "oxygen_bond_angstrom": 2.182, "share_of_its_oxygens_on_Si": 0.42, "share_of_its_oxygens_on_Hf": 0.65}}, "Si_O_Si_bridges": 42, "oxygens_on_one_Si": 11, "O_O_bonds": 0}, "structure_from_the_learned_potentials": {"cell_angstrom": [10.5, 10.5, 29.0], "elements": "O O Si Si Si O O O Si O O Si O O Si O Si O Si Si O O O O O Si O Si O O O O Si O Si Si O O Si O O O O Si O O O O O O Si O O Si O O O O O O Si O Si O Si Si O O O Si Si O O O O O O O Hf O O Hf O Hf O Hf Hf O Hf O Hf Hf O O Hf O O O Hf O O O O O O Hf O O Hf O O Hf O O Hf O Hf O Hf O Hf Hf Hf O Hf O Hf O O O Hf O O O O O O O O O Hf O O Hf Yb O Yb O Yb O Be O O O O O Yb O O Yb O Be Yb", "tags": "1110001110011001101110100001111000000010001001111010111100111110101110002211112111212211122112112221222112211121111121111221221112121211221111121111111111111111111", "positions_angstrom": [[4.927, 1.06, 10.834], [0.825, 0.208, 12.008], [0.901, 6.732, 11.102], [5.177, 0.056, 6.963], [10.236, 8.836, 7.349], [8.065, 0.122, 8.662], [0.88, 6.624, 14.345], [2.74, 10.254, 10.281], [8.536, 2.085, 14.556], [1.141, 4.42, 7.743], [4.697, 5.555, 5.782], [4.074, 2.423, 11.232], [5.865, 4.797, 13.611], [2.021, 5.082, 5.378], [1.091, 3.98, 6.176], [1.581, 8.172, 11.416], [9.732, 0.112, 12.492], [6.965, 6.523, 6.926], [9.439, 10.496, 9.587], [4.821, 4.852, 9.602], [1.103, 6.337, 9.542], [5.476, 10.496, 8.526], [8.209, 6.628, 9.375], [4.266, 1.364, 6.564], [8.49, 2.088, 6.933], [3.159, 6.142, 5.908], [2.283, 10.496, 5.592], [4.681, 10.272, 9.958], [7.981, 6.235, 14.117], [0.162, 1.13, 9.645], [5.284, 6.238, 10.318], [9.384, 10.019, 6.553], [2.674, 8.983, 6.106], [4.204, 9.258, 6.684], [2.622, 1.268, 6.576], [8.585, 3.684, 6.59], [8.774, 4.814, 7.77], [2.877, 6.382, 7.496], [1.794, 1.132, 9.68], [6.706, 0.15, 6.357], [2.934, 7.616, 5.224], [1.292, 8.655, 6.938], [3.012, 9.763, 13.048], [8.154, 0.487, 7.084], [1.854, 2.555, 5.998], [9.808, 6.9, 11.479], [3.215, 4.809, 9.444], [2.404, 8.638, 16.013], [9.583, 9.39, 13.463], [9.471, 7.399, 7.156], [7.468, 4.966, 13.312], [7.084, 4.106, 5.999], [7.232, 7.682, 11.43], [1.844, 5.44, 13.658], [5.023, 3.596, 10.599], [8.922, 10.358, 11.091], [10.009, 3.853, 5.743], [5.543, 4.683, 8.146], [4.99, 8.846, 10.585], [7.867, 5.137, 11.716], [8.297, 6.539, 10.976], [5.037, 7.281, 12.765], [2.044, 9.654, 11.813], [2.164, 1.002, 8.136], [5.625, 7.507, 11.287], [2.068, 5.464, 8.559], [3.348, 5.998, 13.962], [2.596, 2.301, 10.437], [8.008, 3.597, 14.073], [8.352, 6.4, 7.788], [6.032, 5.204, 6.672], [10.206, 9.215, 8.93], [9.463, 3.337, 22.131], [1.957, 10.197, 21.512], [9.464, 1.492, 19.999], [2.58, 5.132, 19.822], [10.232, 8.421, 16.196], [2.285, 7.019, 18.042], [3.4, 8.598, 21.961], [7.766, 9.063, 19.917], [7.833, 4.506, 20.076], [8.902, 8.564, 18.225], [10.041, 8.681, 23.776], [6.021, 3.821, 20.73], [1.988, 1.602, 23.437], [3.168, 1.561, 21.774], [6.108, 10.392, 16.355], [5.166, 5.756, 20.904], [1.03, 10.08, 16.532], [4.217, 3.379, 21.927], [8.774, 1.418, 21.926], [0.516, 0.112, 19.824], [10.086, 5.205, 16.371], [6.898, 4.753, 22.672], [5.961, 10.489, 20.82], [2.646, 3.157, 18.069], [9.854, 7.031, 21.89], [7.3, 7.744, 23.702], [6.025, 6.617, 22.75], [10.299, 3.317, 18.178], [9.968, 10.172, 21.636], [1.592, 3.553, 21.638], [2.068, 8.649, 23.591], [6.87, 1.959, 21.122], [4.571, 2.531, 16.059], [0.714, 6.924, 23.351], [1.811, 6.813, 21.652], [1.814, 1.68, 20.113], [6.244, 7.469, 19.743], [2.981, 8.257, 20.048], [1.98, 5.028, 23.66], [4.425, 1.928, 18.122], [3.866, 2.476, 12.785], [1.733, 1.186, 15.616], [8.987, 5.083, 18.272], [4.802, 6.867, 18.406], [8.807, 5.241, 21.892], [5.355, 9.275, 19.168], [1.231, 3.533, 19.587], [5.147, 5.451, 16.459], [1.128, 6.983, 19.738], [3.111, 5.174, 21.952], [0.6, 3.386, 23.332], [1.483, 3.97, 14.133], [8.47, 8.54, 22.297], [9.983, 1.42, 23.619], [3.642, 8.775, 18.091], [10.393, 5.182, 20.054], [7.202, 1.463, 15.254], [7.467, 10.334, 22.295], [3.655, 5.113, 17.943], [10.004, 5.211, 23.672], [0.039, 8.651, 19.69], [5.484, 8.389, 21.514], [7.532, 6.89, 21.304], [1.942, 10.02, 18.292], [4.029, 6.764, 23.012], [4.395, 0.021, 22.199], [6.44, 1.325, 17.882], [5.099, 3.801, 18.87], [0.975, 6.657, 16.487], [5.026, 10.279, 14.636], [4.514, 1.299, 20.046], [0.775, 10.27, 23.225], [0.938, 3.363, 16.086], [7.75, 3.84, 17.28], [9.476, 7.596, 14.354], [1.558, 5.608, 12.034], [6.24, 3.774, 15.77], [7.697, 9.356, 16.848], [5.437, 6.87, 16.938], [4.202, 0.107, 17.229], [9.606, 2.131, 15.762], [9.975, 0.038, 17.9], [2.286, 5.104, 16.472], [7.65, 6.838, 18.322], [8.599, 1.86, 17.835], [10.197, 6.833, 18.168], [9.168, 1.45, 13.195], [3.601, 1.358, 14.521], [5.138, 8.268, 16.36], [4.75, 5.834, 13.405], [3.968, 8.414, 14.488]]}, "structure_after_r2SCAN": {"cell_angstrom": [10.5, 10.5, 29.0], "elements": "O O Si Si Si O O O Si O O Si O O Si O Si O Si Si O O O O O Si O Si O O O O Si O Si Si O O Si O O O O Si O O O O O O Si O O Si O O O O O O Si O Si O Si Si O O O Si Si O O O O O O O Hf O O Hf O Hf O Hf Hf O Hf O Hf Hf O O Hf O O O Hf O O O O O O Hf O O Hf O O Hf O O Hf O Hf O Hf O Hf Hf Hf O Hf O Hf O O O Hf O O O O O O O O O Hf O O Hf Yb O Yb O Yb O Be O O O O O Yb O O Yb O Be Yb", "tags": "1110001110011001101110100001111000000010001001111010111100111110101110002211112111212211122112112221222112211121111121111221221112121211221111121111111111111111111", "positions_angstrom": [[4.97, 1.052, 10.829], [0.945, 0.189, 11.856], [0.93, 6.75, 11.042], [5.177, 0.056, 6.963], [10.236, 8.836, 7.349], [8.065, 0.122, 8.662], [0.999, 6.625, 14.212], [2.83, 10.228, 10.215], [8.695, 2.067, 14.439], [1.141, 4.42, 7.743], [4.697, 5.555, 5.782], [4.113, 2.411, 11.221], [5.993, 4.732, 13.515], [2.021, 5.082, 5.378], [1.091, 3.98, 6.176], [1.691, 8.147, 11.344], [9.875, 0.084, 12.438], [6.965, 6.523, 6.926], [9.446, 10.498, 9.582], [4.827, 4.855, 9.602], [1.087, 6.376, 9.47], [5.476, 10.496, 8.526], [8.219, 6.66, 9.354], [4.266, 1.364, 6.564], [8.49, 2.088, 6.933], [3.159, 6.142, 5.908], [2.283, 10.496, 5.592], [4.689, 10.264, 9.962], [8.085, 6.234, 13.982], [0.161, 1.142, 9.596], [5.323, 6.245, 10.274], [9.384, 10.019, 6.553], [2.674, 8.983, 6.106], [4.204, 9.258, 6.684], [2.622, 1.268, 6.576], [8.585, 3.684, 6.59], [8.774, 4.814, 7.77], [2.877, 6.382, 7.496], [1.8, 1.117, 9.692], [6.706, 0.15, 6.357], [2.934, 7.616, 5.224], [1.292, 8.655, 6.938], [3.143, 9.746, 12.967], [8.154, 0.487, 7.084], [1.854, 2.555, 5.998], [9.853, 6.976, 11.424], [3.218, 4.822, 9.445], [2.598, 8.605, 15.843], [9.826, 9.382, 13.448], [9.471, 7.399, 7.156], [7.585, 4.933, 13.217], [7.084, 4.106, 5.999], [7.279, 7.702, 11.403], [1.886, 5.387, 13.513], [5.042, 3.588, 10.569], [8.984, 10.303, 11.093], [10.009, 3.853, 5.743], [5.543, 4.683, 8.146], [5.033, 8.838, 10.578], [7.954, 5.126, 11.614], [8.35, 6.57, 10.952], [5.126, 7.212, 12.732], [2.162, 9.616, 11.75], [2.164, 1.002, 8.136], [5.678, 7.498, 11.257], [2.068, 5.464, 8.559], [3.416, 5.846, 13.789], [2.635, 2.274, 10.426], [8.174, 3.584, 13.966], [8.352, 6.4, 7.788], [6.032, 5.204, 6.672], [10.206, 9.215, 8.93], [9.737, 3.284, 21.928], [2.231, 10.144, 21.309], [9.769, 1.468, 19.824], [2.819, 5.09, 19.623], [10.457, 8.372, 16.139], [2.543, 6.979, 17.854], [3.674, 8.545, 21.758], [8.027, 9.018, 19.723], [8.084, 4.456, 19.886], [9.176, 8.501, 18.055], [10.315, 8.628, 23.573], [6.284, 3.764, 20.546], [2.262, 1.55, 23.234], [3.442, 1.508, 21.571], [6.354, 10.334, 16.215], [5.442, 5.698, 20.713], [1.252, 10.035, 16.407], [4.491, 3.326, 21.724], [9.048, 1.365, 21.724], [0.799, 0.057, 19.655], [10.254, 5.204, 16.192], [7.172, 4.7, 22.469], [6.237, 10.427, 20.636], [2.889, 3.096, 17.924], [10.128, 6.978, 21.687], [7.574, 7.691, 23.499], [6.299, 6.564, 22.548], [10.536, 3.296, 18.006], [10.242, 10.119, 21.433], [1.866, 3.5, 21.435], [2.342, 8.596, 23.388], [7.158, 1.903, 20.892], [4.779, 2.504, 15.953], [0.988, 6.871, 23.148], [2.085, 6.76, 21.449], [2.082, 1.626, 19.921], [6.5, 7.413, 19.556], [3.252, 8.208, 19.86], [2.254, 4.975, 23.457], [4.638, 1.87, 17.987], [3.917, 2.484, 12.77], [1.916, 1.16, 15.506], [9.219, 5.041, 18.118], [5.047, 6.796, 18.254], [9.081, 5.188, 21.689], [5.62, 9.223, 18.967], [1.475, 3.476, 19.419], [5.333, 5.417, 16.269], [1.391, 6.922, 19.56], [3.385, 5.121, 21.749], [0.874, 3.333, 23.129], [1.45, 3.941, 13.986], [8.744, 8.488, 22.094], [10.257, 1.368, 23.416], [3.894, 8.727, 17.936], [10.647, 5.122, 19.9], [7.351, 1.409, 15.059], [7.741, 10.281, 22.092], [3.88, 5.051, 17.766], [10.278, 5.158, 23.469], [0.318, 8.6, 19.485], [5.758, 8.336, 21.311], [7.802, 6.846, 21.103], [2.199, 9.973, 18.131], [4.303, 6.711, 22.809], [4.669, -0.031, 21.996], [6.675, 1.276, 17.692], [5.336, 3.748, 18.684], [1.199, 6.599, 16.344], [5.235, 10.218, 14.505], [4.787, 1.249, 19.876], [1.049, 10.218, 23.022], [1.091, 3.302, 15.948], [7.99, 3.785, 17.153], [9.577, 7.585, 14.351], [1.567, 5.567, 11.899], [6.457, 3.725, 15.7], [7.958, 9.3, 16.658], [5.65, 6.814, 16.787], [4.435, 0.063, 17.056], [9.755, 2.084, 15.651], [10.217, 0.003, 17.749], [2.452, 5.018, 16.341], [7.91, 6.803, 18.13], [8.838, 1.814, 17.746], [10.461, 6.749, 18.034], [9.353, 1.457, 13.082], [3.81, 1.296, 14.476], [5.359, 8.211, 16.214], [4.841, 5.73, 13.347], [4.173, 8.399, 14.39]]}, "run_times": ["melt and quench of 2 cells with the learned potential PET-MAD, 64 runs (163 atoms): 3,358 to 9,322 s each on 4 vCPUs (AMD EPYC).", "r²SCAN relaxation in VASP, 128 runs (163 atoms): 1,114 to 22,033 s each on 16 vCPUs (AMD EPYC, Intel Xeon).", "HSE06 single point in VASP, 4 runs (163 atoms): 1,211 to 2,397 s each on 16 vCPUs (AMD EPYC, Intel Xeon)."]}